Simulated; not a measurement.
{"series": "surface segregation, as the crystal changes (dopant: Zn; its sublattice: cation sites; face: (001)-2×4 with mixed dimers; cover: none)", "what_changes": "the crystal", "about": "These values are gathered from the members' own records, and the series may have further members that aren't given here. A pair of members is compared in the methods that have both. The methods disagree on it if two put it in opposite orders, each by more than any stated margin, and it's otherwise too close to tell if one is within that margin. Signs are counted likewise. A percentage is null where the mean size is within the margin. Agreement between methods doesn't show that they're right.", "quantities": [{"quantity": "the segregation energy from a deep layer to the lowest site in the outermost layer of the atoms that it replaces, with any cover left in place, in eV", "methods_and_checks": ["Plane-wave PAW DFT on slabs in the DFT code, with no zero-point terms. The structures were relaxed with r²SCAN+rVV10, and any other method is a single point on those. This sort of step missed our check against measurements. Against 6 measured segregation enthalpies on Si(001) and Ge(001), r²SCAN+rVV10 was off by 0.29 eV on average (53% of their mean size), and too low in 4. On the same structures the error was 0.30 eV (53%) in HSE06-D3(BJ), 0.26 eV (47%) in rev-vdW-DF2, 0.28 eV (51%) in RPBE. Of 9 differences over 0.3 eV between those cases, r²SCAN+rVV10 had the right sign in 8, and was off by 0.39 eV (72%) on average. The references are all one laboratory's, from growth that may not have reached equilibrium, and no compound was checked. RPBE has no dispersion term, so can put a state that dispersion binds, as it does a large adsorbed molecule, far too high. The methods' agreement is therefore also counted without it. "], "members": [{"member": "GaP", "note": "Its own record lists a doubt. The program warned of one of its states in HSE06-D3(BJ).", "r²SCAN+rVV10": 0.15, "HSE06-D3(BJ)": -0.03, "rev-vdW-DF2": 0.14, "RPBE": 0.1}, {"member": "InP", "note": "Its own record lists a doubt. Its deep reference's carrier lies at the surface, so the value depends on that depth.", "r²SCAN+rVV10": 0.06, "HSE06-D3(BJ)": 0.02, "rev-vdW-DF2": 0.01, "RPBE": -0.08}], "agreement": {"margin": 0.03, "all methods but RPBE": {"on_each_member's_sign": {"agree": 0, "disagree": 0, "too_close_to_tell": 2}, "on_each_pair's_order": {"agree": 0, "disagree": 1}}, "all methods": {"on_each_member's_sign": {"agree": 0, "disagree": 1, "too_close_to_tell": 1}, "on_each_pair's_order": {"agree": 0, "disagree": 1}}, "HSE06-D3(BJ) against r²SCAN+rVV10": {"on_each_member's_sign": {"agree": 0, "disagree": 0, "too_close_to_tell": 2}, "on_each_pair's_order": {"agree": 0, "disagree": 1}, "mean_difference": -0.11, "mean_absolute_difference_as_percent_of_the_mean_size": 104.8, "mean_absolute_difference_in_changes_between_members_as_percent_of_their_mean_size": 155.6}, "rev-vdW-DF2 against r²SCAN+rVV10": {"on_each_member's_sign": {"agree": 1, "disagree": 0, "too_close_to_tell": 1}, "on_each_pair's_order": {"agree": 1, "disagree": 0}, "mean_difference": -0.03, "mean_absolute_difference_as_percent_of_the_mean_size": 28.6, "mean_absolute_difference_in_changes_between_members_as_percent_of_their_mean_size": 44.4}, "RPBE against r²SCAN+rVV10": {"on_each_member's_sign": {"agree": 1, "disagree": 1}, "on_each_pair's_order": {"agree": 1, "disagree": 0}, "mean_difference": -0.095, "mean_absolute_difference_as_percent_of_the_mean_size": 90.5, "mean_absolute_difference_in_changes_between_members_as_percent_of_their_mean_size": 100.0}}}, {"quantity": "the segregation energy from a deep layer to the lowest site in the second outermost layer of the atoms that it replaces, with any cover left in place, in eV", "methods_and_checks": ["Plane-wave PAW DFT on slabs in the DFT code, with no zero-point terms. The structures were relaxed with r²SCAN+rVV10, and any other method is a single point on those. This sort of step missed our check against measurements. Against 6 measured segregation enthalpies on Si(001) and Ge(001), r²SCAN+rVV10 was off by 0.29 eV on average (53% of their mean size), and too low in 4. On the same structures the error was 0.30 eV (53%) in HSE06-D3(BJ), 0.26 eV (47%) in rev-vdW-DF2, 0.28 eV (51%) in RPBE. Of 9 differences over 0.3 eV between those cases, r²SCAN+rVV10 had the right sign in 8, and was off by 0.39 eV (72%) on average. The references are all one laboratory's, from growth that may not have reached equilibrium, and no compound was checked. RPBE has no dispersion term, so can put a state that dispersion binds, as it does a large adsorbed molecule, far too high. The methods' agreement is therefore also counted without it. "], "members": [{"member": "GaP", "note": "Its own record lists a doubt. The program warned of one of its states in HSE06-D3(BJ).", "r²SCAN+rVV10": -0.34, "HSE06-D3(BJ)": -0.57, "rev-vdW-DF2": -0.27, "RPBE": -0.39}, {"member": "InP", "note": "Its own record lists a doubt. Its deep reference's carrier lies at the surface, so the value depends on that depth.", "r²SCAN+rVV10": -0.28, "HSE06-D3(BJ)": -0.31, "rev-vdW-DF2": -0.28, "RPBE": -0.37}], "agreement": {"margin": 0.03, "all methods but RPBE": {"on_each_member's_sign": {"agree": 2, "disagree": 0}, "on_each_pair's_order": {"agree": 0, "disagree": 0, "too_close_to_tell": 1}}, "all methods": {"on_each_member's_sign": {"agree": 2, "disagree": 0}, "on_each_pair's_order": {"agree": 0, "disagree": 0, "too_close_to_tell": 1}}, "HSE06-D3(BJ) against r²SCAN+rVV10": {"on_each_member's_sign": {"agree": 2, "disagree": 0}, "on_each_pair's_order": {"agree": 1, "disagree": 0}, "mean_difference": -0.13, "mean_absolute_difference_as_percent_of_the_mean_size": 41.9, "mean_absolute_difference_in_changes_between_members_as_percent_of_their_mean_size": 333.3}, "rev-vdW-DF2 against r²SCAN+rVV10": {"on_each_member's_sign": {"agree": 2, "disagree": 0}, "on_each_pair's_order": {"agree": 0, "disagree": 0, "too_close_to_tell": 1}, "mean_difference": 0.035, "mean_absolute_difference_as_percent_of_the_mean_size": 11.3, "mean_absolute_difference_in_changes_between_members_as_percent_of_their_mean_size": 116.7}, "RPBE against r²SCAN+rVV10": {"on_each_member's_sign": {"agree": 2, "disagree": 0}, "on_each_pair's_order": {"agree": 0, "disagree": 0, "too_close_to_tell": 1}, "mean_difference": -0.07, "mean_absolute_difference_as_percent_of_the_mean_size": 22.6, "mean_absolute_difference_in_changes_between_members_as_percent_of_their_mean_size": 66.7}}}]}